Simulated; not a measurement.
{"property": "formation energy and charge levels of a defect in a 2D semiconductor or insulator", "host": "monolayer HfS₂ (1T)", "formula": "HfS2", "defect": "Cr on a site of Hf beside a vacancy on a site of S", "symbol": "Cr_Hf–v_S", "series": ["Atoms on a site of Hf, beside a vacancy on a site of S, in monolayer HfS₂, with what is put in changing", "Monolayers with Cr on the site of a cation beside a vacancy on the site of an anion, with the host changing"], "method": "Plane-wave PAW DFT in our DFT code, on a free-standing monolayer that repeats only in its plane, with no symmetry and no vibrations. r²SCAN+rVV10 made 90 rough relaxations in a cell of 36 sites at one k-point, from different sites, remade bonds, random moves and net spins, and from the lowest neutral shapes among 120 relaxations in a learned potential. The search had no starts from the learned potential PET-MAD. In 3,051 other cases its starts gave a neutral form over 0.1 eV (4% of a typical gap) below the other first starts' in 1.0%, and such a form of another defect in 2.4%. That test covered only neutral states. r²SCAN+rVV10 relaxed the lowest few at each charge in the main cell of 108 sites at Γ, and HSE06, which has no dispersion here, relaxed the lowest few of those, and each charge's shape at the next. r²SCAN+rVV10 also tried HSE06's lowest. rev-vdW-DF2 relaxed only r²SCAN+rVV10's lowest, or failing that HSE06's. Each of these three functionals has its own lattice, which is held. Forces were brought under 0.025 eV/Å. The charges from −2 to +2 were tried. The screened hybrid is a single point on HSE06's structure. It is r²SCAN with a share of exact exchange that follows the sheet's calculated screening, from 10% at short range to 100% at long range. Spin–orbit coupling is only in the values that name it, which are single points with any moment along the normal. Each listed charge's lowest state in the main cell was tested by our DFT code's search for lower electronic states. A charged cell is corrected to a lone defect by our own form of the dielectric-slab correction (after Komsa and others, Phys. Rev. X 4, 031044), with r²SCAN+rVV10's static polarisabilities and the far atoms' potentials.", "lab_check_and_known_error": "This kind missed its lab check for levels, sites and ionisation energies, and passed it for the type of doping. The levels were measured by tunnelling in Mo and W dichalcogenides on substrates, while these sheets are free, and are themselves uncertain by 0.1 to 0.35 eV. With spin–orbit shifts added, HSE06's one-electron levels missed 21 measured depths by 0.30 eV on average (14% of the gap, against a mark of 10%), mostly by being shallower, and ordered 87% of clearly different pairs rightly. Its charge transition levels missed 12 by 0.29 eV (15%), the screened hybrid's by 0.27 (14%), and both ordered only 55% rightly. HSE06 had the measured type of doping in 24 of 26 cases, and the site, shape or spin in 10 of 14, some of them measured on thicker crystals, and two hosts' ionisation energies missed by 3% on average. Before doubtful measurements were set aside those were 25 of 29, 10 of 15 and, for three hosts, 6%. No formation energy was checked against a measurement. In r²SCAN+rVV10, and mostly in Mo and W dichalcogenides, a cell about twice as large moved formation energies and levels by 0.02 eV on average (under 1% of the mean energy or gap), though a shallow carrier's can move by 0.2. In that functional VASP repeated 49 formation energies to 0.02 eV on average (0.7% of their mean size), and 99 levels to under 0.01 eV (0.3% of the gap). In 59 cases from across this kind, a search with three times the starts found an HSE06 state that was over 0.1 eV lower (4% of a typical gap) at 10 of 195 charges, by up to 0.85 eV, though at none in a Mo or W dichalcogenide.", "definitions": "A defect counts as named while its guests stay near their sites and no other atom leaves its own by most of a bond. Other defects of the same atoms, such as swaps, weren't searched in full. Charge transition levels are thermodynamic, between the lowest shapes and spins found at each charge, and include the weakly screened energy of charging a sheet in vacuum. Of the band gaps, only the screened hybrid's and G₀W₀'s have that energy too, so a level just beyond another method's edge (a negative depth) can be inside a free sheet's gap. The screened hybrid's depths can be a few tenths of an eV too large, as its gap is mostly wider than G₀W₀'s and lacks spin–orbit coupling. A substrate or a dielectric would narrow the gap, and make donors and acceptors shallower. A carrier spreads over the cell if its mean weight on the outer half of the atoms is over 60% of that on all. A charge that is only such a carrier isn't counted, and a method that doesn't hold a charge has no value for its levels. A defect that is positive at mid-gap acts as a donor, and one that is negative as an acceptor, while a neutral one may still be a deep trap. There two charges are given where a level lies within 0.1 eV, and a neutral defect's spread carrier counts as given up. The screening length is 2π times the in-plane polarisability. One-electron levels are Kohn–Sham eigenvalues above that method's valence band, aligned by the far atoms with no charge correction. They're among the ten bands on either side of the last filled one, less those that spread over the cell. Without spin or spin–orbit coupling each holds two electrons. HSE06's solid reservoirs have r²SCAN+rVV10's cells, which are scaled to its own minimum unless they hold layers, chains or molecules. In a limit that is rich in one of the host's elements, the monolayer sets the other's, and no further compound is considered. A method in which the monolayer is unstable against its elements has no such limits. Heights count from the bent sheet, and nearest atoms are in Å from the defect's middle, with z along the normal. Moments are Hirshfeld's. A small v is a vacancy.", "notes": ["The functionals differ over magnetic metals, and HSE06 suits them least, so formation energies from metallic Cr are less sure, though the levels don't rest on that. In HSE06, r²SCAN+rVV10 and rev-vdW-DF2 that metal has 3.2, 2.4 and 0.7 μB, and a cohesion of 2.8, 3.7 and 4.3 eV an atom.", "At the charge -1, HSE06 didn't hold a further electron at the defect.", "In r²SCAN+rVV10 the level to the charge -2 lies well inside the conduction band, and isn't listed."], "host_values": {"lattice_constants_Å": {"HSE06": [3.649], "r²SCAN+rVV10": [3.633], "rev-vdW-DF2": [3.629]}, "bonds_in_HSE06_Å": {"Hf–S": [2.55]}, "band_gap_eV": {"HSE06": 2.18, "screened hybrid": 3.05, "r²SCAN+rVV10": 1.63, "rev-vdW-DF2": 1.22, "r²SCAN+rVV10 with spin–orbit coupling": 1.56, "G₀W₀ from r²SCAN, on HSE06's structure": 3.04}, "valence_band_from_the_vacuum_eV": {"HSE06": -7.06, "screened hybrid": -7.5, "r²SCAN+rVV10": -6.71, "rev-vdW-DF2": -6.52, "r²SCAN+rVV10 with spin–orbit coupling": -6.64}, "static_screening_length_in_r²SCAN+rVV10_Å": 101.8, "carriers_trapped_by_the_perfect_sheet": {"about": "In the same cells and methods, the sheet with no defect was searched for a pair of holes or of electrons that traps itself, from joined atoms and broken bonds, and in HSE06 for a single carrier, from a few distortions. A positive depth means that they are lower trapped than in the band, and a negative one that the state is metastable. No barrier to trapping was calculated, and none of this was checked against a measurement.", "states": [{"carriers": "two holes", "structure_in_HSE06": "Of the host's atoms, these have drawn together: S–S from 3.65 to 2.09 Å. Of the host's atoms, these have drawn apart: Hf–S from 2.55 to 3.66 Å (×2). The sheet bends by 0.2 Å across the cell.", "transition": "(+2/0)", "above_the_valence_band_eV": {"HSE06": -0.27, "screened hybrid": 0.06, "r²SCAN+rVV10": -0.7}}]}, "formation_energy_eV_per_formula_unit": {"HSE06": -5.32, "r²SCAN+rVV10": -5.21, "rev-vdW-DF2": -4.72}}, "formation_energy_when_neutral_eV": {"from bcc Cr, hcp Hf and α-S": {"HSE06": 4.93, "r²SCAN+rVV10": 5.41, "rev-vdW-DF2": 5.44}, "on the two limits": "They are lower bounds, since a guest's own compounds with the host's elements may form first, which can raise them by several eV.", "Hf-rich, with Cr from bcc Cr": {"HSE06": 2.27, "r²SCAN+rVV10": 2.81, "rev-vdW-DF2": 3.08}, "S-rich, with Cr from bcc Cr": {"HSE06": -0.38, "r²SCAN+rVV10": 0.21, "rev-vdW-DF2": 0.72}}, "energy_to_part_it_into_its_two_neutral_defects_eV": {"HSE06": 3.07, "r²SCAN+rVV10": 2.22, "rev-vdW-DF2": 1.61}, "charge_with_the_Fermi_level_at_mid_gap": {"HSE06": "+1", "screened hybrid": "+1", "r²SCAN+rVV10": "+1", "rev-vdW-DF2": "+1"}, "charges_stable_within_the_gap": {"HSE06": [1, 0], "screened hybrid": [1, 0]}, "charge_transition_levels": [{"transition": "(+2/+1)", "caution": "Some of these results are doubtful; see the notes after them.", "from_the_vacuum_eV": {"HSE06": -7.61, "screened hybrid": -7.55, "r²SCAN+rVV10": -7.21, "rev-vdW-DF2": -6.89, "r²SCAN+rVV10 with spin–orbit coupling": -7.2}, "above_the_valence_band_eV": {"HSE06": -0.55, "screened hybrid": -0.06, "r²SCAN+rVV10": -0.5, "rev-vdW-DF2": -0.37, "r²SCAN+rVV10 with spin–orbit coupling": -0.56}, "below_the_conduction_band_eV": {"HSE06": 2.73, "screened hybrid": 3.11, "r²SCAN+rVV10": 2.13, "rev-vdW-DF2": 1.59, "r²SCAN+rVV10 with spin–orbit coupling": 2.12}, "notes_on_the_results": {"caution": ["In HSE06 and the screened hybrid the perfect sheet's own level for trapped holes is deeper than this one or within 0.2 eV of it, so in this step the defect holds them little better, if at all. At the charge +2 the carrier is lower when spread over the cell in HSE06, where a higher state that holds it is counted."]}}, {"transition": "(+1/0)", "from_the_vacuum_eV": {"HSE06": -5.86, "screened hybrid": -5.8, "r²SCAN+rVV10": -5.67, "rev-vdW-DF2": -5.7, "r²SCAN+rVV10 with spin–orbit coupling": -5.67}, "above_the_valence_band_eV": {"HSE06": 1.2, "screened hybrid": 1.7, "r²SCAN+rVV10": 1.04, "rev-vdW-DF2": 0.82, "r²SCAN+rVV10 with spin–orbit coupling": 0.97}, "below_the_conduction_band_eV": {"HSE06": 0.98, "screened hybrid": 1.36, "r²SCAN+rVV10": 0.59, "rev-vdW-DF2": 0.4, "r²SCAN+rVV10 with spin–orbit coupling": 0.59}}], "agreement_of_the_methods": "HSE06, r²SCAN+rVV10 and rev-vdW-DF2 agree on the sign of the formation energy from the elements, and span 0.51 eV, or 9% of the largest. HSE06, screened hybrid, r²SCAN+rVV10 and rev-vdW-DF2 agree on its charge at mid-gap. From the vacuum, the 4 functionals' (+2/+1) levels span 0.72 eV, or 33% of HSE06's gap. From the vacuum, the 4 functionals' (+1/0) levels span 0.19 eV, or 9% of HSE06's gap.", "states": [{"charge": 2, "method": "HSE06", "net_spin_μB": 2, "structure": "One Cr lies 0.23 Å along the normal and 0.39 Å sideways from a site of Hf, with 5 S at 2.18, 2.29, 2.33, 2.39 and 2.42 Å and 4 Hf at 3.40, 3.42, 3.62 and 3.68 Å. A site of S is empty, and around it Hf–Hf is 4.13 Å, against 3.65 Å in the perfect sheet. The two sites are 2.55 Å apart. The sheet bends by 0.2 Å across the cell.", "largest_moments_μB": ["Cr 2.45", "S -0.14", "S -0.11", "S -0.08"], "Bader_charges_e": ["Cr +1.43"], "one_electron_levels_in_the_gap_eV": {"HSE06": ["0.70: up, empty, 53% on S, 39% on Cr, 8% on Hf", "1.77: up, empty, 45% on S, 42% on Cr, 13% on Hf"], "r²SCAN+rVV10 with spin–orbit coupling": ["0.18: empty", "1.18: empty"]}, "charge_correction_eV": 1.86, "nearest_atoms": ["Cr 0.02 -1.25 -0.29", "S -0.04 -3.04 -1.52", "S -1.60 0.14 -1.22", "S 1.63 -1.80 1.24", "S -1.64 -1.91 1.30", "S 1.65 0.11 -1.44", "Hf -2.08 2.44 -0.30", "Hf 2.05 2.40 -0.44", "Hf 1.85 -4.09 0.02", "Hf -1.88 -4.07 0.04", "S 1.82 4.26 1.21", "S 3.54 1.30 1.23", "S -3.58 1.32 1.36", "S -1.83 4.32 1.29", "S -0.05 3.28 -1.53", "Hf -3.63 -0.88 0.05", "Hf 3.61 -0.85 -0.16"]}, {"charge": 1, "method": "HSE06", "net_spin_μB": 3, "structure": "One Cr lies 0.13 Å along the normal and 0.26 Å sideways from a site of Hf, with 5 S at 2.31 and 2.41 (×4) Å and 4 Hf at 3.43 (×2) and 3.58 (×2) Å. A site of S is empty, and around it Hf–Hf is 4.15 Å, against 3.65 Å in the perfect sheet. The two sites are 2.55 Å apart. The sheet bends by 0.1 Å across the cell.", "largest_moments_μB": ["Cr 2.94"], "Bader_charges_e": ["Cr +1.40"], "one_electron_levels_in_the_gap_eV": {"HSE06": ["2.04: up, empty, 39% on Cr, 36% on S, 25% on Hf"], "r²SCAN+rVV10 with spin–orbit coupling": ["1.35: empty"]}, "charge_correction_eV": 0.47, "nearest_atoms": ["Cr 0.00 -1.19 -0.19", "S 0.00 -3.10 -1.48", "S 1.66 0.09 -1.38", "S 1.70 -1.94 1.33", "S -1.70 -1.94 1.33", "S -1.67 0.09 -1.38", "Hf -2.08 2.35 -0.40", "Hf 2.08 2.35 -0.40", "Hf -1.81 -4.09 0.01", "Hf 1.81 -4.09 0.01", "S -1.82 4.23 1.24", "S 1.82 4.23 1.24", "S -3.56 1.27 1.29", "S 3.57 1.27 1.29", "Hf -3.57 -0.93 -0.04", "Hf 3.57 -0.93 -0.05", "S 0.00 3.23 -1.54"]}, {"charge": 0, "method": "HSE06", "net_spin_μB": 4, "structure": "One Cr lies 0.09 Å along the normal and 0.17 Å sideways from a site of Hf, with 5 S at 2.46 (×2), 2.48 (×2) and 2.58 Å and 4 Hf at 3.43 (×2) and 3.54 (×2) Å. A site of S is empty, and around it Hf–Hf is 4.14 Å, against 3.65 Å in the perfect sheet. The two sites are 2.55 Å apart.", "largest_moments_μB": ["Cr 3.63", "S 0.06"], "Bader_charges_e": ["Cr +1.20"], "one_electron_levels_in_the_gap_eV": {"HSE06": ["0.74: up, filled, 48% on Cr, 44% on S, 8% on Hf"], "r²SCAN+rVV10 with spin–orbit coupling": ["0.22 (×2): filled", "1.03: filled"]}, "nearest_atoms": ["Cr 0.00 -1.14 -0.21", "S 1.76 -2.02 1.30", "S -1.75 -2.02 1.31", "S 1.72 0.08 -1.47", "S -1.72 0.08 -1.47", "S 0.00 -3.27 -1.66", "Hf -2.07 2.28 -0.41", "Hf 2.07 2.28 -0.42", "Hf 1.76 -4.08 -0.13", "Hf -1.76 -4.08 -0.13", "Hf -3.53 -0.98 -0.07", "Hf 3.53 -0.98 -0.07", "S -1.82 4.17 1.26", "S 1.82 4.17 1.26", "S 3.57 1.21 1.28", "S -3.57 1.21 1.28", "S 0.00 3.20 -1.54"]}], "lowest_neutral_shapes_of_the_search": [{"method": "r²SCAN+rVV10, roughly, in the small cell", "above_the_lowest_eV": 0.0, "net_spin_μB": 4, "structure": "One Cr lies 0.07 Å along the normal and 0.19 Å sideways from a site of Hf, with 5 S at 2.44 (×2), 2.46 (×2) and 2.52 Å and 4 Hf at 3.41 (×2) and 3.53 (×2) Å. A site of S is empty, and around it Hf–Hf is 4.08 Å, against 3.63 Å in the perfect sheet. The two sites are 2.55 Å apart."}, {"method": "r²SCAN+rVV10, roughly, in the small cell", "above_the_lowest_eV": 2.1, "net_spin_μB": 0, "structure": "One Cr lies 0.13 Å along the normal and 0.45 Å sideways from a site of Hf, with 5 S at 2.30, 2.37 (×2) and 2.40 (×2) Å and 4 Hf at 3.13, 3.17, 3.55 and 3.57 Å. Around a taken site of Hf, S–S has closed from 3.63 to 3.18 Å. A site of S is empty, and around it Hf–Hf is 4.09 Å, against 3.63 Å in the perfect sheet. The two sites are 2.54 Å apart."}], "run_times": ["r²SCAN+rVV10 single point in our DFT code (36 atoms): 14 s on 4 vCPUs (AMD EPYC).", "r²SCAN+rVV10 rough relaxations of the search, up to eight in turn, in our DFT code, 21 runs (35 atoms): 64 to 1,361 s each on 4 vCPUs (AMD EPYC 9755).", "relaxations with a learned potential, and not DFT (35 atoms): 5 s on one shared H100.", "r²SCAN+rVV10 single point in our DFT code, 5 runs (107 to 108 atoms): 43 to 211 s each on 16 vCPUs (AMD EPYC, AMD EPYC 9755).", "r²SCAN+rVV10 relaxation in our DFT code, 8 runs (107 atoms): 202 to 434 s each on 16 vCPUs (AMD EPYC 9755, Intel Xeon Platinum 8488C).", "HSE06 single point in our DFT code (108 atoms): 17 s on one H200.", "HSE06 relaxation in our DFT code, 8 runs (107 atoms): 19 to 24 s each on one H100.", "HSE06 search for a lower electronic state in our DFT code, 3 runs (107 atoms): 43 to 51 s each on one H100.", "r²SCAN+rVV10 search for a lower electronic state in our DFT code, 3 runs (107 atoms): 376 to 556 s each on 16 vCPUs (AMD EPYC 9755, Intel Xeon 6975P-C).", "screened hybrid single point in our DFT code (108 atoms): 38 s on one H200.", "screened hybrid single point with a search for a lower electronic state in our DFT code, 3 runs (107 atoms): 95 to 122 s each on one H100.", "rev-vdW-DF2 single point in our DFT code (108 atoms): 30 s on 16 vCPUs (AMD EPYC).", "rev-vdW-DF2 relaxation with a search for a lower electronic state in our DFT code, 3 runs (107 atoms): 325 to 354 s each on 16 vCPUs (AMD EPYC 9755).", "r²SCAN+rVV10 spin–orbit single point in our DFT code (108 atoms): 22 s on one H100.", "r²SCAN+rVV10 spin–orbit single point with a search for a lower electronic state in our DFT code, 3 runs (107 atoms): 34 to 37 s each on one H100."]}